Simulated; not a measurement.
{"formula": "V5MoGe2", "space_group": "P-4m2", "property": "orbital make-up of the electronic states", "method": {"name": "r²SCAN, with Löwdin's projections of the states", "program": "our DFT code", "known_error": "In our tests on 61 crystals, our DFT code and VASP agreed within 0.05 eV on a centre and 1 point on a share nine times in ten, but another choice of orbitals often changes a share by 10 to 60% of itself, and typically moves a centre by 0.1 eV, or by 0.3 for an early metal's d and 0.7 for a metal's p."}, "notes": ["Our DFT code projects the states on free atoms' orbitals, made orthogonal by Löwdin's method, and our own script averages over energy, so counts and shares are approximate.", "A shell's centre is the mean energy of the middle 80% of its filled states, over all its element's atoms, and its marks are the means around their 10% and 90% points. Its count includes its share of the bonds, so a formally empty shell has one too.", "Energies are from the Fermi level, and states are counted down to −17 eV. A shell may have gaps between its marks, so its centre is a mean and needn't be a level. Weight in a distant band can pull a mark far out, and the centre too.", "Densities of states are of both spins, and are converged to about 5%, except beside narrow peaks and in dips. Those at the Fermi level are averaged over about 0.1 eV, so beside a steep edge they take in its tail.", "The rest of the states lies in shells that aren't named, such as most elements' outer s, or in no orbital, as between the atoms. Most metals' empty p shells aren't projected on, so their neighbours' counts and shares take in part of that weight."], "values": {"filled_shells": {"V 3d": {"electrons_per_atom": 4.0, "centre_eV": -1.47, "lower_mark_eV": -3.8, "upper_mark_eV": -0.2}, "Mo 4d": {"electrons_per_atom": 5.5, "centre_eV": -2.29, "lower_mark_eV": -4.8, "upper_mark_eV": -0.5}, "Ge 4s": {"electrons_per_atom": 1.3, "centre_eV": -9.59, "lower_mark_eV": -10.3, "upper_mark_eV": -6.9}, "Ge 4p": {"electrons_per_atom": 3.2, "centre_eV": -3.61, "lower_mark_eV": -5.2, "upper_mark_eV": -1.3}}, "states_at_the_fermi_level_per_eV_per_atom": 1.13, "mean_states_per_eV_per_atom_in_ranges_from_the_fermi_level": {"−1.5 to 0 eV": 1.14, "−0.3 to 0 eV": 1.65, "0 to 0.3 eV": 0.51, "0 to 1.5 eV": 0.56}, "shares_at_the_fermi_level_percent": {"V 3d": 82, "Mo 4d": 7, "Ge 4p": 4, "the rest": 7}, "states_at_the_fermi_level_per_eV_per_atom_of_its_element": {"V 3d": 1.49, "Mo 4d": 0.61, "Ge 4s": 0.015, "Ge 4p": 0.16}}, "structure": {"cell": {"a": 4.754, "c": 4.8}, "sites": [["V", "1a", 0, 0, 0], ["V", "4k", 0.2504, 0.5, 0.2542], ["Mo", "1d", 0, 0, 0.5], ["Ge", "2g", 0, 0.5, 0.7596]], "relaxed_in": "r²SCAN", "starting_structure": "a calculated one from the Open Quantum Materials Database"}, "ground_state": {"method": "r²SCAN", "program": "our DFT code", "energy_above_hull_meV_per_atom": 0, "magnetic_order": "none"}, "notes_on_the_results": {"notes": ["Within 1.5 eV of the Fermi level the density of states, per eV and atom and averaged over about 0.1 eV, is highest (1.69) at −0.15 eV. It stays above half of that from −0.83 to +0.08 eV. Within 1.5 eV of the Fermi level it is lowest (0.30) at +0.30 eV."]}, "run_times": {"this_property": ["Our DFT code, r²SCAN single point with density of states (8 atoms, 8×8×8 k-mesh, 14×14×14 k-mesh for the density of states): 25 s on 16 vCPUs (AMD EPYC)."]}}